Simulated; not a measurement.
{"formula": "Fr2BiCuBr6", "space_group": "Fm-3m", "property": "band gap", "method": {"name": "HSE06, without phonons or spin–orbit coupling, but for the values that name the coupling", "program": "dft", "known_error": "In our tests on 56 compounds of Tl, Pb or Bi, HSE06 without spin–orbit coupling missed the measured gap by 0.5 eV on average, and was usually too wide."}, "notes": ["The change that spin–orbit coupling makes to the gap is from HSE06 made self-consistent with it.", "In our tests on 16 gaps under 4 eV, HSE06 with the coupling was 0.2 eV narrower than measured on average, and it can be 1 eV narrower in an ionic crystal.", "The remaining notes are on the crystal's structure and ground state.", "Nearly all the compounds of Fr from which the hull is built are copies of like elements' compounds, so a missing competing phase is likelier than usual.", "r²SCAN binds monovalent Cu in halides too weakly against divalent Cu and the metal, by 0.3 to 0.5 eV for each Cu atom in our tests against measurement. So it makes the real CuCl, CuBr and CuI unstable, and halides with less Cu too stable."], "structure": {"cell": {"a": 10.997}, "sites": [["Fr", "8c", 0.25, 0.25, 0.25], ["Bi", "4a", 0, 0, 0], ["Cu", "4b", 0.5, 0.5, 0.5], ["Br", "24e", 0.2607, 0, 0]], "relaxed_in": "r²SCAN+rVV10", "starting_structure": "a guess, made by putting other elements into another crystal's structure, with its cell estimated from like compounds, by learned potentials and a fit to DFT's volumes"}, "values": {"band_gap_eV": 1.62, "gap_type": "indirect", "valence_top_at": "X", "conduction_bottom_at": "L", "least_direct_gap_eV": 2.81, "least_direct_gap_at": "L", "band_gap_with_spin_orbit_eV": 1.34, "least_direct_gap_with_spin_orbit_eV": 1.91}, "ground_state": {"method": "r²SCAN+rVV10", "program": "dft", "energy_above_hull_meV_per_atom": 13, "band_gap_eV": 0.84, "band_gap_with_spin_orbit_eV": 0.72, "magnetic_order": "none"}, "run_times": {"this_property": ["HSE06 single point (10 atoms, 4×4×4 k-mesh): 9 s on 16 vCPUs (AMD EPYC).", "HSE06 single point with band energies (10 atoms, 16 k-points, bands at 1 k-point): 5 s on 16 vCPUs (AMD EPYC).", "HSE06+SOC single point with band energies (10 atoms, 16 k-points, bands at 1 k-point): 2.9 min on 32 vCPUs (Intel Xeon).", "Together these used 96 vCPU-minutes."]}}